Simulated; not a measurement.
{"formula": "CaCl2", "space_group": "Pbca", "property": "electric field gradients and quadrupole couplings", "method": {"name": "r²SCAN", "program": "dft", "known_error": "In our tests on 74 crystals, 83 quadrupole couplings of various elements lay typically 10% from the measured ones, and within 25% four times in five, though small ones can be far off."}, "notes": ["The gradients are for atoms at rest. Vzz is the tensor's principal value of largest size. A coupling is the size of eQVzz/h, for the isotope's tabulated quadrupole moment Q (Stone, IAEA, INDC(NDS)-0833, 2021). A site's number counts its element's sites in the structure's order.", "The remaining notes are on the crystal's structure and ground state.", "The gap of a halide in r²SCAN is typically 25 to 35% too narrow, by our tests."], "structure": {"cell": {"a": 6.672, "b": 13.074, "c": 6.894}, "sites": [["Ca", "8c", 0.2291, 0.1127, 0.0442], ["Cl", "8c", 0.0008, 0.0286, 0.7371], ["Cl", "8c", 0.1468, 0.7067, 0.3826]], "relaxed_in": "r²SCAN", "starting_structure": "a calculated one from the Materials Cloud three-dimensional crystals database, as copied in the data set Massive Atomic Diversity"}, "values": {"sites": {"Ca": {"Vzz_1e21_V_per_m2": 0.74, "asymmetry": 0.24, "isotope": "43Ca", "quadrupole_coupling_size_MHz": 0.732, "highest_NQR_line_MHz": 0.156}, "Cl1": {"Vzz_1e21_V_per_m2": 1.87, "asymmetry": 0.76, "Vzz_axis": "at 25° to its shortest bond (to Ca)", "isotope": "35Cl", "quadrupole_coupling_size_MHz": 3.69, "highest_NQR_line_MHz": 2.01}, "Cl2": {"Vzz_1e21_V_per_m2": -4.65, "asymmetry": 0.26, "Vzz_axis": "at 83° to its shortest bond (to Ca)", "isotope": "35Cl", "quadrupole_coupling_size_MHz": 9.19, "highest_NQR_line_MHz": 4.65}}}, "ground_state": {"method": "r²SCAN", "program": "dft", "energy_above_hull_meV_per_atom": 6, "magnetic_order": "none"}, "notes_on_the_results": {"notes": ["By Löwdin's projections, Cl1's p orbital along the axis of Vzz holds 1.83 electrons, and the two across it 1.86 each on average; Cl2's p orbital along the axis of Vzz holds 1.90 electrons, and the two across it 1.83 each on average. These counts move charge from anions to cations, so they compare only between sites with like neighbours, and to about 0.03 electron. In our tests an imbalance of under 0.2 electron followed the gradient poorly.", "The remaining notes are on the crystal's structure and ground state.", "The crystal lies 6 meV per atom above another structure of this formula, one from the Materials Project in space group Pbcn."]}, "run_times": {"this_property": ["r²SCAN single point with electric field gradients (24 atoms, 64 k-points): 9 s on 16 vCPUs (AMD EPYC).", "r²SCAN single point (24 atoms, 64 k-points): 12 s on 16 vCPUs (AMD EPYC).", "Together these used 5.6 vCPU-minutes."]}}